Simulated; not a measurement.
{"formula": "K2ZrSi3O9", "space_group": "P6_3/m", "property": "Seebeck coefficient against doping and temperature", "of": {"carriers": "holes"}, "method": {"name": "Boltzmann equation at a constant relaxation time, on r²SCAN's bands with spin–orbit coupling", "program": "The DFT code and BoltzTraP2 26.3.1", "known_error": "In our only tests with gaps over 1 eV in r²SCAN, on three oxides and TiCoSb, whose gaps reach 2.2 eV, it fell short of all 14 measured coefficients, typically by a third. Our checks add no k-points between the lines that a note describes, so a value can occasionally be off by several times what they show, above all where many bands cross near an edge, as in a supercell."}, "notes": ["Each mass is that of one parabolic band with as many holes and the same conductivity or Seebeck coefficient.", "The values without an axis are for grains of all orientations side by side.", "While one sign of carrier conducts, the coefficient depends on how the relaxation time changes with energy, and not on its length. The second set of values has scattering in proportion to the density of states, which in doped crystals missed measurements by more, nearly always falling short, and sometimes had the wrong sign.", "Doping only moves the Fermi level in the static crystal's bands, which is crude at 10²¹ per cm³. Phonon drag and polarons are left out, and whether the crystal can be so doped or so heated isn't calculated.", "The remaining notes are on the crystal's structure and ground state.", "The gap in r²SCAN is typically 20 to 30% too narrow, by our tests."], "caution": "Some of these results are doubtful; see the notes after them.", "structure": {"cell": {"a": 6.927, "c": 10.242}, "sites": [["K", "4f", "1/3", "2/3", 0.0547], ["Zr", "2b", 0, 0, 0], ["Si", "6h", 0.3859, 0.1241, 0.25], ["O", "6h", 0.4841, 0.3949, 0.25], ["O", "12i", 0.0161, 0.7611, 0.6167]], "relaxed_in": "r²SCAN", "starting_structure": "a measured one from the Crystallography Open Database"}, "values": {"net_doping_per_cm3": [1e+18, 1e+19, 1e+20, 1e+21], "seebeck_coefficient_microvolt_per_K": {"300 K": [768, 570, 372, 181], "600 K": [840, 641, 443, 247], "900 K": [869, 670, 472, 274]}, "seebeck_coefficient_with_scattering_by_density_of_states_microvolt_per_K": {"300 K": [726, 528, 331, 142], "600 K": [822, 623, 426, 234], "900 K": [870, 671, 473, 278]}, "seebeck_coefficient_by_axis_microvolt_per_K": {"a": {"300 K": [784, 586, 389, 206], "600 K": [872, 673, 475, 279], "900 K": [894, 696, 497, 298]}, "c": {"300 K": [758, 559, 361, 165], "600 K": [809, 610, 412, 213], "900 K": [836, 638, 439, 240]}}, "conductivity_over_relaxation_time_1e18_per_ohm_m_s": {"300 K": [0.0046, 0.046, 0.46, 4.2], "600 K": [0.0034, 0.034, 0.34, 3.2], "900 K": [0.0028, 0.028, 0.28, 2.7]}, "conductivity_over_relaxation_time_by_axis_1e18_per_ohm_m_s": {"a": {"300 K": [0.0027, 0.027, 0.27, 2.6], "600 K": [0.0025, 0.025, 0.25, 2.5], "900 K": [0.0024, 0.024, 0.24, 2.4]}, "c": {"300 K": [0.0083, 0.083, 0.83, 7.5], "600 K": [0.0052, 0.052, 0.51, 4.7], "900 K": [0.0037, 0.037, 0.37, 3.4]}}, "fermi_level_below_the_valence_band_top_eV": {"300 K": [-0.17, -0.11, -0.05, 0.01], "600 K": [-0.4, -0.28, -0.16, -0.04], "900 K": [-0.65, -0.47, -0.29, -0.1]}, "conductivity_mass_in_electron_masses": {"300 K": [6.1, 6.1, 6.2, 6.7], "600 K": [8.3, 8.3, 8.3, 8.7], "900 K": [10, 10, 10, 10]}, "seebeck_mass_in_electron_masses": {"300 K": [8.4, 8.4, 8.4, 8.1], "600 K": [7.3, 7.3, 7.3, 7.1], "900 K": [6.1, 6.1, 6.1, 5.9]}, "highest_power_factor_over_relaxation_time_1e10_W_per_m_K2_s": {"300 K": 14, "600 K": 20, "900 K": 20}, "doping_at_that_power_factor_per_cm3": {"300 K": 1e+21, "600 K": 1e+21, "900 K": 1e+21}, "seebeck_coefficient_at_that_power_factor_microvolt_per_K": {"300 K": 181, "600 K": 247, "900 K": 274}, "gap_of_these_bands_eV": 5.63}, "ground_state": {"method": "r²SCAN", "program": "dft", "energy_above_hull_meV_per_atom": 0, "magnetic_order": "none"}, "notes_on_the_results": {"notes": ["The holes are so heavy that they may hop rather than move in bands, which the calculation assumes.", "The bands have a gap of 5.63 eV, against a gap of 5.63 eV without spin–orbit coupling.", "Within 0.3 eV of their top, the valence bands have maxima at M (3 valleys), at K (2 valleys, 0.03 eV lower), at a point near k = (0.22, 0.22, 0) (6 valleys, 0.11 eV lower), at L (one valley, 0.14 eV lower) and further off at other points. Here k is in the reciprocal axes of the conventional cell. Valleys with a barrier of under 15 meV between them count as one. Where two bands cross, the interpolation can make the crossing look like a valley.", "The sums count the calculated bands' states within 1.2 eV of the band edges, with BoltzTraP2's limit on the Fermi function's argument (fd._FD_XMAX) set to 60. For the second set, our script finds the mean squared velocity at each energy in bins of 0.005 meV, on up to eight randomly shifted k-meshes.", "BoltzTraP2 interpolated the bands from 81 k-points that symmetry leaves distinct, and misses further points near the edges by about 5 meV. The crystal's lattice planes lie up to 10.2 Å apart, so each k-point near a band edge was put on a line of 16 across the zone, at right angles to those planes. As a check, the sums were repeated with lines of half as many, and with a Fourier series that is smoother from one line to the next, each time with other random shifts. That changes the given tables of Seebeck coefficients and conductivities by 4% or less, with a coefficient's size taken as at least 86 μV/K and at most 500.", "The highest power factor is sought among the dopings of 10¹⁷ to 10²¹ per cm³ that give the coefficient the carriers' own sign, and leave the Fermi level within 0.5 eV of the gap. At 300, 600 and 900 K it is still rising at one of those limits."]}, "run_times": {"this_property": ["r²SCAN+SOC single point with band energies, 2 runs (30 atoms, 48 k-points): 37 s (bands at 24 k-points) and 1.9 min (bands at 39 k-points) on 16 vCPUs (Intel Xeon).", "r²SCAN+SOC single point with band energies (30 atoms, 48 k-points, bands at 56 k-points): 2.3 min on 16 vCPUs (Intel Xeon).", "BoltzTraP2, band interpolation and Boltzmann transport, 3 runs (30 atoms, 25 bands): from 24 s (45 irreducible k-points) to 33 s (81 irreducible k-points) on 4 vCPUs (AMD EPYC), summing to 85 s.", "BoltzTraP2, band interpolation and search for valleys (30 atoms, 25 bands, 31 irreducible k-points): 2 s on 4 vCPUs (AMD EPYC).", "Together these used 83 vCPU-minutes."]}}